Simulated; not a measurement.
{"formula": "Zr2AuZn", "space_group": "P4/mmm", "property": "optical response and colour of a metal", "method": {"name": "r²SCAN", "program": "dft", "known_error": "In our tests on 21 metals, its reflectance near 633 nm missed the measured one by 4 percentage points in the median, but by 19 to 28 in copper, TiN and AuAl₂, and in an earlier test by 38 in VN."}, "notes": ["The spectrum is that of independent particles, without local fields or spin–orbit coupling. The free electrons' damping isn't calculated, but taken as 0.1 eV. The transitions between bands are smeared by 0.1 eV, and their lifetimes, which would smooth peaks and dips, are left out.", "A reflectance is a flat surface's at normal incidence, and the colour is that of its mirror reflection in daylight. They and ε are means over polarisations. The film is free-standing and has that mean ε, and the sunlight is AM1.5G. The sphere is far smaller than the wavelength, and a value for a range is a mean over photon energy.", "r²SCAN puts the filled d bands of Au too high, so any transitions from them begin too low, in a true metal by some tenths of an eV.", "The lowest plasmon is taken as the first energy at which ε₁ rises through zero with an ε₂ under 2, or under 5 if that zero is sharp. The strongest peak of energy loss can lie far higher. Over 8 eV ε₁ often grazes zero, so the plasmon can be many eV wide, and another zero could have counted. Its energy hasn't been tested against measurement."], "caution": "The crystal's structure or ground state is in some doubt; see the notes after the results.", "structure": {"cell": {"a": 3.115, "c": 7.817}, "sites": [["Zr", "2g", 0, 0, 0.2586], ["Au", "1c", 0.5, 0.5, 0], ["Zn", "1d", 0.5, 0.5, 0.5]], "relaxed_in": "r²SCAN", "starting_structure": "a calculated one from the Alexandria database"}, "values": {"unscreened_plasma_energy_of_free_electrons_eV": 5.12, "least_unscreened_plasma_energy_over_polarisations_eV": 4.6, "polarisation_of_plasmon_and_onset": "across c", "lowest_plasmon_eV": 13.71, "interband_onset_eV": null, "reflectance_percent": {"450 nm": 50, "550 nm": 50, "633 nm": 54, "650 nm": 56}, "permittivity_at_633_nm": {"ε1": -4.0, "ε2": 14}, "interband_ε2": {"0.5 eV": 45, "0.75 eV": 32, "1 eV": 33, "1.25 eV": 31, "1.5 eV": 21, "2 eV": 13, "3 eV": 10, "5 eV": 7.9}, "plasmonic_quality_−ε1/ε2_at_633_nm": 0.29, "colour_CIELAB": {"L*": 76, "a*": 2, "b*": 2, "C*": 3}, "sunlight_absorbed_by_an_opaque_piece_percent": 39, "daylight_through_a_10_nm_film_percent": 32, "width_of_hyperbolic_range_eV": 0.0, "absorption_of_a_small_sphere_in_water_um2_per_um3": {"400 to 700 nm": 21, "700 to 1350 nm": 5.5}, "mean_interband_ε2_from_800_to_2500_nm": 31}, "ground_state": {"method": "r²SCAN", "program": "dft", "energy_above_hull_meV_per_atom": 67, "magnetic_order": "none", "kind_of_order_is_decided_in_this_method": false}, "notes_on_the_results": {"notes": ["The free electrons' plasma energy is 5.12 eV (5.4 across c and 4.6 along c). The plasmon is given for light polarised across c, where the crystal conducts best. That polarisation's ε₁ first rises through zero at 2.48 eV, but with an ε₂ of 14 that is too damped to count as a plasmon. The lowest zero that is sharp, or has little loss, is the plasmon at 13.71 eV.", "Up to 8 eV, the mean ε₂ of the transitions between bands has a local peak of 9.6 at 7.2 eV. For light polarised across c, the ε₂ of the transitions between bands is already over 1 at 0.3 eV, the lowest energy that is looked at, so no onset is given. A clear window, in which it stays under 1 just above the plasmon, is looked for only where the plasmon lies under 5 eV.", "The absorption of a small sphere of it in water has no strong, clear peak between 0.5 and 5 eV, but rises to 52 μm² per μm³ by 5 eV. The sphere's plasmon needs ε₁ near −3.5 and a small ε₂.", "From 4.58 eV to 7.16 eV, ε₁ is negative for one polarisation and positive for another, and that is the widest of several such stretches. But to count as hyperbolic it has to be larger in size than ε₂ in both, and no such range is 0.05 eV wide. Within that stretch it comes nearest at 6.44 eV, where ε is −1.7 + 6.8i across c and 3.2 + 7.8i along c.", "The remaining notes are on the crystal's structure and ground state.", "The magnetic order is undecided, since the lowest states are too close to rank with confidence."]}, "run_times": {"this_property": ["r²SCAN single point with independent-particle optics (4 atoms, 768 k-points, 192-point k-mesh for the optics, 62 bands, k·p interpolation between the k-points): 33 s on 4 vCPUs (AMD EPYC)."]}}